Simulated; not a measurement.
{"molecule": "Rh(CO)3", "what": "The cross section and rate for the ionisation of tricarbonylrhodium by electrons, with its polarisability, in the gas", "formula": "C3O3Rh", "ligands": {"CO": "carbonyl"}, "about": "Each species is calculated as one molecule in vacuum, in its lowest form found. Molecules are chosen to fill series, and some have never been made.", "series": ["The ions of M(CO)3, in the gas", "The ions of Rh(CO)ₙ, in the gas"], "method": {"structure": "The lowest form found of the neutral, a doublet, from starts that the learned potential OrbMol-v2 proposed. It was relaxed in ωB97X-D3(BJ), in PySCF.", "cross_section": "The binary-encounter-Bethe (BEB) model of Kim and Rudd (Phys. Rev. A 50, 3954), a formula with no fitted constant, on the binding and kinetic energies of Hartree–Fock orbitals from PySCF 2.15.1. Those are in def2-TZVP. The level with the largest share (99%) of the orbital that ωB97X-D3(BJ)'s ion lacks is moved to ωB97M-V's vertical ionisation energy, as is any that lies above that, and the others keep Hartree–Fock's energies, which are often too deep. The rates depend strongly on those levels, so they're rougher than the peak. It's the total over all the ions that a collision gives, but leaves out excitation followed by autoionisation. Orbitals of like energies are listed together. Atoms beyond Ne have that basis uncontracted, and SBKJC core potentials, after Huo and Kim (Chem. Phys. Lett. 319, 576). Ionisation from those cores is left out.", "on_G₀W₀'s_levels": "The same sum, on ωB97X-D3(BJ)'s orbitals in that basis, with their binding energies from PySCF's G₀W₀ (density-fitted, by analytic continuation), and with no level moved. Each estimates a band of the photoelectron spectrum, without spin–orbit coupling, though beyond about 20 eV a real band often breaks up into satellites. Levels that DFT puts deeper than 40 eV only keep DFT's energies, and are marked so. A level's make-up is Löwdin's, in the free atoms' orbitals. Each spin has levels of its own, which only roughly stand for the ion's multiplets.", "dipole_and_polarisability": "ωB97M-V without its VV10 term, in PySCF, with all electrons in x2c-TZVPPall and diffuse functions. The polarisability is the electronic part alone, from the dipole in small static fields."}, "checks_against_measurements": ["On 1 measured peak cross section of a transition metal's compound, BEB on Hartree–Fock's levels is off by 0.30 Å² (2.0%), but that is too few to judge. BEB on G₀W₀'s levels is off by 9.7%.", "The rates, and the cross sections away from the peak, aren't checked.", "On 23 measured first photoelectron bands of transition metals' compounds (mostly closed shells), G₀W₀ is off by a mean of 0.25 eV (2.6%) and at most 0.7 eV, which passes the limit of 5% that was set beforehand. Their deeper levels aren't checked.", "On 16 measured polarisabilities (of hydrides, halides, three metallocenes and OsO4), ωB97M-V is off by a mean of 0.31 Å³ (3.6%), which passes the limit of 6% that was set beforehand, as do its trends. It had no case like this one, so this counts as unchecked."], "vertical_ionisation_energy_eV": {"ωB97M-V": 7.67, "PBE0-D3(BJ)": 7.9, "r²SCAN-D4": 8.07, "B2GP-PLYP-D3(BJ)": 7.99, "CCSD(T)": 7.74}, "Hartree–Fock_orbitals_[binding_eV,kinetic_eV,electrons]": [[8.3, 50.0, 1, "moved to the ionisation energy"], [9.6, 64.3, 1], [10.2, 66.8, 1], [10.7, 68.7, 2], [11.3, 70.2, 2], [11.6, 66.1, 2], [16.7, 50.4, 2], [17.6, 53.1, 8], [17.9, 52.5, 4], [18.3, 53.1, 2], [19.1, 51.3, 2], [22.1, 70.6, 4], [22.6, 65.2, 2], [41.4, 78.0, 6], [63.5, 64.7, 4], [65.2, 64.6, 2], [101.5, 43.1, 2], [310.0, 436.2, 6], [562.4, 794.4, 6]], "BEB_cross_section_Å²": {"8 eV": 0.0293, "10 eV": 0.233, "12 eV": 0.721, "15 eV": 1.74, "20 eV": 3.6, "30 eV": 7.5, "50 eV": 11.2, "70 eV": 12.5, "100 eV": 12.8, "200 eV": 11.0, "500 eV": 6.91, "1000 eV": 4.3}, "its_peak": {"eV": 92, "Å²": 12.8}, "BEB_rate_coefficient_for_Maxwellian_electrons_m³_per_s": {"kT = 2 eV": {"value": 3.9e-16, "with_the_methods'_highest_and_lowest_ionisation_energies": [3.4e-16, 3.9e-16]}, "kT = 3 eV": {"value": 2.6e-15, "with_the_methods'_highest_and_lowest_ionisation_energies": [2.4e-15, 2.6e-15]}, "kT = 5 eV": {"value": 1.5e-14, "with_the_methods'_highest_and_lowest_ionisation_energies": [1.4e-14, 1.5e-14]}, "kT = 10 eV": {"value": 7.7e-14, "with_the_methods'_highest_and_lowest_ionisation_energies": [7.6e-14, 7.7e-14]}}, "on_G₀W₀'s_levels": {"G₀W₀_levels_[binding_eV,kinetic_eV,electrons,make-up]": [[7.7, 53.1, 1, "36% Rh 4d, 22% C 2p"], [8.2, 64.1, 1, "82% Rh 4d"], [8.5, 65.5, 1, "83% Rh 4d"], [9.1, 69.5, 1, "87% Rh 4d"], [9.4, 69.2, 2, "86% Rh 4d"], [9.6, 69.0, 1, "85% Rh 4d"], [10.1, 67.1, 1, "73% Rh 4d"], [10.3, 66.2, 1, "70% Rh 4d"], [14.7, 51.8, 2, "40% C 2s, 30% C 2p"], [15.9, 55.8, 3, "45% O 2p, 24% C 2p"], [16.3, 53.8, 10, "64% O 2p, 29% C 2p"], [16.6, 53.4, 2, "48% O 2p, 27% C 2p"], [16.9, 57.5, 1, "39% O 2p"], [19.3, 68.8, 5, "49% O 2p, 21% C 2s"], [19.6, 61.4, 1, "34% O 2p, 28% C 2s"], [35.2, 79.1, 6, "57% O 2s"], [56.4, 65.2, 4, "99% Rh 4p", "DFT's"], [57.4, 65.0, 2, "98% Rh 4p", "DFT's"], [90.0, 43.8, 2, "96% Rh 4s", "DFT's"], [283.4, 435.4, 6, "99% C 1s", "DFT's"], [525.6, 793.7, 6, "100% O 1s", "DFT's"]], "BEB_cross_section_Å²": {"8 eV": 0.0291, "10 eV": 0.52, "12 eV": 1.45, "15 eV": 2.72, "20 eV": 5.42, "30 eV": 9.98, "50 eV": 14.0, "70 eV": 15.3, "100 eV": 15.4, "200 eV": 13.0, "500 eV": 8.03, "1000 eV": 4.98}, "its_peak": {"eV": 86, "Å²": 15.5}, "BEB_rate_coefficient_for_Maxwellian_electrons_m³_per_s": {"kT = 2 eV": 7e-16, "kT = 3 eV": 4.2e-15, "kT = 5 eV": 2.2e-14, "kT = 10 eV": 1.1e-13}, "agreement": "Its first level, at 7.65 eV, is within 1% of ωB97M-V's vertical ionisation energy. Its peak is 21% above that on Hartree–Fock's levels, and its rate at kT = 3 eV is 66% above theirs."}, "in_ωB97M-V": {"dipole_moment_D": 0.49, "mean_polarisability_Å³": 12.6}, "atoms_in_ωB97X-D3(BJ)_Å": "Rh 0.000 0.000 0.000; C 0.591 -1.659 -0.849; O 0.885 -2.681 -1.241; C -0.375 1.870 0.426; O -0.646 2.913 0.779; C -0.779 -0.769 1.538; O -1.248 -1.232 2.465", "run_times": ["ωB97X-D3(BJ) relaxations of a neutral species, with its vibrations, and its single points in four functionals and with spin–orbit coupling, and its ions at that structure, its Hartree–Fock orbitals and its dipole in small fields, in PySCF (7 atoms): 674 s on 8 vCPUs (AMD EPYC).", "ωB97X-D3(BJ) single points of a neutral and its cation, with the neutral's Hartree–Fock orbitals and G0W0 levels, in PySCF (7 atoms): 70 s on 4 vCPUs (AMD EPYC)."]}